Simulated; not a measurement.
{"material": "Mg2Cu3Si", "space_group": "P6_3/mmc (194)", "method": "Plane-wave PAW DFT in our DFT code, on a perfect, fully ordered crystal, which may really be disordered, or stable only at another pressure or temperature. The main method, r²SCAN, relaxed it at 0 K within its space group, and searched its primitive cell for a lower electronic or magnetic state. Its Fermi surface is in r²SCAN, PBEsol, LAK (the meta-GGA of Lebeda, Aschebrock and Kümmel) and HSE06, all from that structure and any moments, with no further search. Spin–orbit coupling is left out unless it's named. The interpolated bands were cut into sheets at a row of energies, for a thermal mean at 295 K, and Chambers's formula was summed over the electrons' semiclassical orbits on them, without magnetic breakdown. Except in any section on phonons, the scattering isn't calculated. Every state is assumed to have either the same mean free path λ or the same relaxation time, whose size then cancels from the weak-field Hall coefficient.", "definitions": "The Hall tensor R is that of E = (R B) × J, and is negative for electrons. Its mean is a third of its trace. The Hall density is 1/|eR|, from that mean, and counts the carriers only for a single round pocket. ρλ is the resistivity times an equal path, and its mean is that of the mean conductivity. The Hall mobility is the size of the mean R over the mean resistivity, so in an anisotropic metal it mixes directions. It's left out where the anisotropy is extreme, or puts it above the mobility for every choice of axes. The ballistic conductance is per area of the named plane. x lies along a, y in the plane of a and b, and z at right angles to both.", "tests": "Our tests, as shares of a Hall tensor's largest component (or of 0.5e-10 m³/C, if that is more), for assumed scattering: in the main method, finer meshes and sheets moved about 4,000 metals' tensors at 0 K by a median 0.3%, about one in 100 by over 10%, and the worst by 56%. Our own sum over the triangles stands in for the orbits where the usual sheets failed, where ρλ differs over tenfold between directions, or where the tensors at 0 and 295 K lie very far apart. In PBEsol, VASP with BoltzTraP2 repeated 131 cells of up to 8 atoms within a median 2.5% for equal paths and 5% for equal times, though a tenth were over about 20% off, and the worst 73%. The finer settings moved the mean transverse magnetoresistance at 100 T nm by a median 0.3% of itself and up to 20%, where it's over 0.001%. HSE06's k-mesh is twice as coarse as the others', and neither it nor the phonons' meshes were tested.", "lab_check": "Our Hall coefficients missed their lab check, which was fixed beforehand for equal paths. In 15 nonmagnetic compounds at room temperature, two of them silicides and none an aluminide, the main method's differed from the measured ones by a median 59%, with one sign wrong, and 5 of 14 elements' signs were wrong too. For equal times the compounds' differed by 57%, with no sign wrong. With the phonons' own scattering they differed by 39%, with no sign wrong, in the 14 that gave a value. Most of the measurements are of films or were read off figures, and three doubtful ones were left out. Other studies of three of our worst misses, which we looked for only afterwards, differ from those used by up to tenfold and lie nearer to ours, so these figures may overstate our errors up to twofold.", "doubts": ["Some of these results are doubtful; see the notes after them."], "with_the_phonons'_scattering": "Its phonons weren't calculated, so its stability is unchecked too.", "Hall_coefficient_at_295_K_for_assumed_scattering_1e-10_m3_C": {"r²SCAN": {"equal_mean_free_paths": {"field along a": 1.4, "field along c": 1.37, "mean": 1.39}, "equal_relaxation_times": {"field along a": 1.5, "field along c": 0.695, "mean": 1.24}}, "PBEsol": {"equal_mean_free_paths": {"field along a": 1.31, "field along c": 1.23, "mean": 1.28}, "equal_relaxation_times": {"field along a": 1.49, "field along c": 0.557, "mean": 1.18}}, "LAK": {"equal_mean_free_paths": {"field along a": 1.39, "field along c": 1.38, "mean": 1.39}, "equal_relaxation_times": {"field along a": 1.46, "field along c": 0.875, "mean": 1.27}}, "HSE06": {"equal_mean_free_paths": {"field along a": 1.33, "field along c": 1.33, "mean": 1.33}, "equal_relaxation_times": {"field along a": 1.17, "field along c": 0.137, "mean": 0.825}}}, "its_mean_for_equal_paths": {"sign": "All 4 methods with a value have it positive, though they share that assumption.", "range_across_methods_1e-10_m3_C": 0.11, "as_percent_of_their_mean_size": 8.2}, "from_that_mean": {"r²SCAN": {"sign": "as of holes", "Hall_density_1e22_per_cm3": 4.5, "Hall_density_per_atom": 0.628, "Hall_mobility_for_each_nm_of_path_cm2_V_s": 0.947}, "PBEsol": {"sign": "as of holes", "Hall_density_1e22_per_cm3": 4.86, "Hall_density_per_atom": 0.678, "Hall_mobility_for_each_nm_of_path_cm2_V_s": 0.883}, "LAK": {"sign": "as of holes", "Hall_density_1e22_per_cm3": 4.51, "Hall_density_per_atom": 0.629, "Hall_mobility_for_each_nm_of_path_cm2_V_s": 0.946}, "HSE06": {"sign": "as of holes", "Hall_density_1e22_per_cm3": 4.7, "Hall_density_per_atom": 0.657, "Hall_mobility_for_each_nm_of_path_cm2_V_s": 0.883}}, "by_band_in_r²SCAN_for_equal_paths": {"about": "The bands near the Fermi level, upwards in energy, but for those with next to no part. Two that a screw axis sticks together on a face of the zone count as one.", "bands": [{"percent_of_the_conductivity": 9.0, "part_of_the_mean_Hall_coefficient_1e-10_m3_C": 1.21}, {"percent_of_the_conductivity": 91.0, "part_of_the_mean_Hall_coefficient_1e-10_m3_C": 0.177}]}, "magnetoresistance": {"about": "The rise of the resistivity in a field, in % and to no finer than 0.001, for equal paths. It depends only on the field times the path. A mean is over fields and currents along x, y and z. These values have no lab check.", "transverse_mean": {"r²SCAN": {"100 T nm": 2.0, "1000 T nm": 48.0}, "PBEsol": {"100 T nm": 2.0, "1000 T nm": 49.0}, "LAK": {"100 T nm": 2.0, "1000 T nm": 47.0}, "HSE06": {"100 T nm": 2.1, "1000 T nm": 50.0}}, "longitudinal_mean": {"r²SCAN": {"100 T nm": 0.74, "1000 T nm": 19.0}, "PBEsol": {"100 T nm": 0.76, "1000 T nm": 19.0}, "LAK": {"100 T nm": 0.73, "1000 T nm": 18.0}, "HSE06": {"100 T nm": 0.75, "1000 T nm": 19.0}}, "in_r²SCAN_at_100_T_nm": {"field along x": {"current along x": 1.0, "current along y": 2.4, "current along z": 0.68}, "field along y": {"current along x": 2.4, "current along y": 1.0, "current along z": 0.68}, "field along z": {"current along x": 2.9, "current along y": 2.9, "current along z": 0.18}}}, "Fermi_surface": {"r²SCAN": {"rho_lambda_1e-16_ohm_m2": {"along a": 20.6, "along c": 9.28, "mean": 14.7}, "mean_speed_1e5_m_s": 8.79, "ballistic_conductance_1e15_S_m2": {"(0001)": 0.656, "(10-10)": 0.397, "(11-20)": 0.414, "(10-11)": 0.484}}, "PBEsol": {"rho_lambda_1e-16_ohm_m2": {"along a": 20.4, "along c": 9.26, "mean": 14.6}, "mean_speed_1e5_m_s": 8.47, "ballistic_conductance_1e15_S_m2": {"(0001)": 0.658, "(10-10)": 0.401, "(11-20)": 0.418, "(10-11)": 0.487}}, "LAK": {"rho_lambda_1e-16_ohm_m2": {"along a": 20.6, "along c": 9.29, "mean": 14.6}, "mean_speed_1e5_m_s": 8.78, "ballistic_conductance_1e15_S_m2": {"(0001)": 0.655, "(10-10)": 0.397, "(11-20)": 0.415, "(10-11)": 0.485}}, "HSE06": {"rho_lambda_1e-16_ohm_m2": {"along a": 21.2, "along c": 9.49, "mean": 15.0}, "mean_speed_1e5_m_s": 10.1, "ballistic_conductance_1e15_S_m2": {"(0001)": 0.635, "(10-10)": 0.386, "(11-20)": 0.399, "(10-11)": 0.474}}}, "at_0_K": {"Hall_coefficient_1e-10_m3_C": {"r²SCAN": {"equal_mean_free_paths": {"field along a": 1.39, "field along c": 1.42, "mean": 1.4}, "equal_relaxation_times": {"field along a": 1.5, "field along c": 0.724, "mean": 1.24}}}, "largest_change_of_a_component_with_finer_meshes_and_sheets_in_r²SCAN": {"equal_mean_free_paths": {"1e-10_m3_C": 0.004, "percent_of_the_largest_component": 0.3}, "equal_relaxation_times": {"1e-10_m3_C": 0.004, "percent_of_the_largest_component": 0.3}}}, "copper_calculated_likewise": {"Hall_coefficient_at_295_K_1e-10_m3_C": {"with_the_phonons'_scattering": {"r²SCAN": -0.399, "PBEsol": -0.389, "RPBE": -0.477}, "equal_mean_free_paths": {"r²SCAN": -0.357, "PBEsol": -0.358, "LAK": -0.35, "HSE06": -0.375}, "equal_relaxation_times": {"r²SCAN": -0.452, "PBEsol": -0.453, "LAK": -0.444, "HSE06": -0.472}}, "transverse_magnetoresistance_at_100_T_nm_percent": {"r²SCAN": 0.027, "PBEsol": 0.027, "LAK": 0.027, "HSE06": 0.028}}, "structure_in_r²SCAN": {"conventional_cell": {"lengths_A": [4.9745, 4.9745, 7.8202], "angles_deg": [90.0, 90.0, 120.0]}, "primitive_vectors_A": [[4.9745, 0.0, 0.0], [-2.4872, 4.308, 0.0], [0.0, 0.0, 7.8202]], "fractional_sites": [["Mg", 0.3333, 0.6667, 0.0609], ["Mg", 0.6667, 0.3333, 0.5609], ["Mg", 0.6667, 0.3333, 0.9391], ["Mg", 0.3333, 0.6667, 0.4391], ["Cu", 0.8317, 0.6634, 0.25], ["Cu", 0.3366, 0.1683, 0.25], ["Cu", 0.8317, 0.1683, 0.25], ["Cu", 0.1683, 0.3366, 0.75], ["Cu", 0.6634, 0.8317, 0.75], ["Cu", 0.1683, 0.8317, 0.75], ["Si", 0.0, 0.0, 0.0], ["Si", 0.0, 0.0, 0.5]]}, "notes_on_the_results": {"doubts": ["In HSE06 the program warned of a possible lower state, with a gap or unpaired spins, though true metals can get that warning too. None was searched for.", "In r²SCAN its ρλ differs 2.2-fold between directions, so a polycrystal's Hall coefficient can lie far from this mean."]}, "run_times": ["r²SCAN relaxation of the crystal, with a search for lower electronic states, in our DFT code (12 atoms): 87 s on 32 vCPUs (Intel Xeon).", "r²SCAN Fermi sheets at 295 K, with their orbits in a magnetic field, in our DFT code (12 atoms): 174 s on 16 vCPUs (Intel Xeon).", "r²SCAN Fermi sheets at 0 K, with their orbits in a magnetic field, in our DFT code, 2 runs (12 atoms): 18 to 103 s each on 16 vCPUs (AMD EPYC, Intel Xeon).", "PBEsol Fermi sheets at 295 K, with their orbits in a magnetic field, in our DFT code (12 atoms): 248 s on 16 vCPUs (Intel Xeon).", "LAK Fermi sheets at 295 K, with their orbits in a magnetic field, in our DFT code (12 atoms): 157 s on 16 vCPUs (Intel Xeon).", "HSE06 Fermi sheets at 295 K, with their orbits in a magnetic field, in our DFT code (12 atoms): 172 s on 16 vCPUs (Intel Xeon)."]}